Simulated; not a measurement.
{"formula": "ZnSn2Se4", "space_group": "C2", "property": "effective masses", "method": {"name": "r²SCAN+rVV10 without spin–orbit coupling or phonons, as the bare bands' conductivity masses, averaged over each edge's carriers at 300 K", "program": "The DFT code and BoltzTraP2 26.3.1"}, "notes": ["A carrier's mass is the harmonic mean over directions.", "The distance to the next band is the least at one k-point, among the states within 0.1 eV of the edge.", "Spin–orbit coupling on its heavy atoms can change the masses markedly.", "Coordinates of k are in the reciprocal axes of the conventional cell."], "caution": "Some of these results are doubtful; see the notes after them.", "values": {"electron_mass_mₑ": 0.26, "electron_masses_by_direction_mₑ": {"along a": 0.18, "along b": 0.32, "normal to the ab plane": 0.38}, "electron_density_of_states_mass_mₑ": 0.27, "effective_density_of_conduction_states_at_300_K_per_cm3": 3.4e+18, "conduction_bottom_at": "zone-boundary point k = (1, 0, −0.5)", "distance_to_the_next_conduction_band_eV": 1.61, "hole_mass_mₑ": 0.31, "hole_masses_by_direction_mₑ": {"at 6° from the normal to the ab plane": 0.21, "along b": 0.28, "at 6° from a": 0.8}, "hole_density_of_states_mass_mₑ": 0.53, "effective_density_of_valence_states_at_300_K_per_cm3": 9.7e+18, "valence_top_at": "near k = (0, 1, 0.22)", "distance_to_the_next_valence_band_eV": 1.29}, "structure": {"cell": {"a": 8.092, "b": 9.977, "c": 6.256, "beta": 127.75}, "sites": [["Zn", "2a", 0, 0, 0], ["Sn", "2b", 0, 0.2877, 0.5], ["Sn", "2b", 0, 0.749, 0.5], ["Se", "4c", 0.2312, 0.8726, 0.9487], ["Se", "4c", 0.2304, 0.0944, 0.4684]], "relaxed_in": "r²SCAN+rVV10", "starting_structure": "a calculated one from the Alexandria database"}, "ground_state": {"method": "r²SCAN+rVV10", "program": "dft", "energy_above_hull_meV_per_atom": 112, "magnetic_order": "none"}, "notes_on_the_results": {"notes": ["The gap of these bands, 0.26 eV, is well under HSE06's with spin–orbit coupling, 0.50, so a light band's mass is probably too light.", "The remaining notes are on the crystal's structure and ground state.", "In r²SCAN+rVV10, a gap as narrow as this crystal's is often half the real one, or less."], "on_the_method": {"known_error": "These bands' gap is far from HSE06's, which our tests don't cover, and a light band's mass can then be off by a factor of two or more."}}, "run_times": {"this_property": ["r²SCAN+rVV10 single point with band energies, 5 runs (7 atoms, 5×5×5 k-mesh): from 10 s (bands at 88 k-points) to 20 s (bands at 292 k-points) on 16 vCPUs (AMD EPYC), summing to 71 s.", "BoltzTraP2, band interpolation and Boltzmann transport (7 atoms, 2 bands, 597 irreducible k-points): 6 s on 4 vCPUs (AMD EPYC).", "Together these used 19 vCPU-minutes."]}}